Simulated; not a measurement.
{"formula": "CuIn3Sb2Te2", "space_group": "P-4m2", "property": "lattice thermal conductivity", "of": {"temperature_K": 600}, "method": {"name": "the phonons' Boltzmann equation with three-phonon, four-phonon and isotope scattering, and wave-like tunnelling between branches, on forces from r²SCAN+rVV10", "program": "The DFT code, phono3py 4.13 and FourPhonon 1.3, with our own scripts for the force constants", "known_error": "In our test of r²SCAN near 300 K on 44 crystals that are bonded in three dimensions, it lay typically 13% above single crystals' measured values and 50% above polycrystals', and one in ten was off by a factor of 2."}, "notes": ["The crystal is taken as perfectly ordered, and any mixing of its elements on one kind of site, as in a solid solution, would usually lower the conductivity, and greatly if their masses differ widely.", "The conductivity is a mean over directions, for the perfect lattice as it is at 0 K, whether or not that survives to this temperature.", "The force constants were fitted to the forces in 140 randomly displaced supercells, without the long-range forces of Born charges, for which the crystal's gap in r²SCAN+rVV10 is too narrow.", "The strongest bonds set the cubic forces' share, which says little of a loosely held atom.", "The carriers' medians are weighted by the heat that each mode carries, and that of the free path needn't be the product of the other two. These medians follow whichever modes still carry the heat, so more scattering can raise them.", "Branches are counted from the lowest at each wavevector.", "The phonons' mesh has 1,445 wavevectors, and a listed mode's share of the heat is that of all its equivalent wavevectors together. The modes nearest Γ also stand for the longer waves that the mesh misses, so their shares, and those of the lowest frequencies, depend on the mesh. The four-phonon rates are sampled at random, so the lifetime and share of a mode that is scattered mostly that way can be far off.", "Tunnelling between branches is in the conductivity, and is left out of the shares of the heat and of the medians.", "The grains' walls are taken to scatter every phonon. The values by axis within one grain have the bulk crystal's tunnelling.", "An element's sites are numbered in the order in which the structure lists them.", "Wavevectors q are in the reciprocal axes of the conventional cell.", "The values leave out spin–orbit coupling.", "The remaining notes are on the crystal's structure and ground state.", "r²SCAN+rVV10 puts Cu's and Ag's filled d levels too high, so such a compound's gap is typically 0.6 to 1.1 eV too narrow, and can close.", "With spin–orbit coupling a gap in r²SCAN+rVV10 is usually too narrow, so it needn't be nearer the real one than the gap without."], "structure": {"cell": {"a": 4.518, "c": 12.637}, "sites": [["Cu", "1a", 0, 0, 0], ["In", "1d", 0, 0, 0.5], ["In", "2f", 0.5, 0.5, 0.2373], ["Sb", "2g", 0, 0.5, 0.3683], ["Te", "2g", 0, 0.5, 0.8983]], "relaxed_in": "r²SCAN+rVV10", "starting_structure": "a calculated one, made by putting other elements into a structure from the Materials Project or the Crystallography Open Database and relaxing it with the learned potential PET-OMat"}, "values": {"conductivity_W_per_m_K": 2.9, "conductivity_by_axis_W_per_m_K": {"a": 3.1, "b": 3.1, "c": 2.5}, "isotopically_pure_conductivity_W_per_m_K": 2.9, "conductivity_in_100_nm_grains_W_per_m_K": 1.8, "conductivity_by_axis_within_one_100_nm_grain_W_per_m_K": {"a": 2.0, "b": 2.0, "c": 1.4}, "frequency_below_which_heat_is_carried_in_100_nm_grains_cm-1": {"50%": 39, "90%": 83}, "percent_of_heat_by_the_lowest_three_branches_in_100_nm_grains": 48, "lattice_thermal_diffusivity_mm2_per_s": 2.3, "isochoric_heat_capacity_MJ_per_m3_K": 1.27, "heat_carriers": {"median_free_path_nm": 54, "median_speed_km_per_s": 1.8, "median_lifetime_ps": 30, "percent_of_heat_capacity_that_carries_half_the_heat": 0.94}, "frequency_below_which_heat_is_carried_cm-1": {"50%": 30, "90%": 65}, "percent_of_heat_by_frequency_cm-1": {"0 to 10": 6, "10 to 20": 25, "20 to 30": 21, "30 to 40": 16, "40 to 50": 10, "50 to 60": 8, "60 to 70": 4, "70 to 80": 3, "80 to 90": 2, "90 to 100": 1, "over 100": 4}, "percent_of_heat_by_branch": {"1": 22, "2": 23, "3": 20, "4": 5, "5": 4, "6": 3, "7 to 24": 24}, "modes_that_carry_the_most_heat": [{"branch": 3, "at": "q = (1/17, 0, 1/5)", "equivalent_wavevectors": 8, "frequency_cm-1": 26, "speed_km_per_s": 3.7, "lifetime_ps": 53, "percent_of_heat": 3.9}, {"branch": 2, "at": "q = (1/17, 0, 0)", "equivalent_wavevectors": 4, "frequency_cm-1": 9, "speed_km_per_s": 2.2, "lifetime_ps": 310, "percent_of_heat": 3.8}, {"branch": 3, "at": "q = (1/17, 0, 0)", "equivalent_wavevectors": 4, "frequency_cm-1": 16, "speed_km_per_s": 3.7, "lifetime_ps": 92, "percent_of_heat": 3.3}, {"branch": 2, "at": "q = (1/17, 0, 1/5)", "equivalent_wavevectors": 8, "frequency_cm-1": 13, "speed_km_per_s": 1.8, "lifetime_ps": 150, "percent_of_heat": 2.5}, {"branch": 3, "at": "q = (1/17, 1/17, 1/5)", "equivalent_wavevectors": 8, "frequency_cm-1": 30, "speed_km_per_s": 3.5, "lifetime_ps": 41, "percent_of_heat": 2.3}, {"branch": 3, "at": "q = (0, 0, 1/5)", "equivalent_wavevectors": 2, "frequency_cm-1": 18, "speed_km_per_s": 3.4, "lifetime_ps": 110, "percent_of_heat": 2.1}, {"branch": 1, "at": "q = (1/17, 0, 0)", "equivalent_wavevectors": 4, "frequency_cm-1": 6, "speed_km_per_s": 1.5, "lifetime_ps": 340, "percent_of_heat": 2.0}, {"branch": 1, "at": "q = (1/17, 0, 1/5)", "equivalent_wavevectors": 8, "frequency_cm-1": 11, "speed_km_per_s": 1.6, "lifetime_ps": 140, "percent_of_heat": 1.8}], "heat_capacity_weighted_anharmonic_linewidth_percent_of_frequency": 3.7, "that_linewidth_without_four_phonon_scattering_percent": 1.8, "cubic_forces_at_classical_thermal_displacements_percent_of_harmonic": 29, "four_phonon_percent_of_heat_carrying_phonons_scattering": 31, "tunnelling_percent_of_conductivity": 4}, "ground_state": {"method": "r²SCAN+rVV10", "program": "dft", "energy_above_hull_meV_per_atom": 13, "magnetic_order": "none"}, "notes_on_the_results": {"notes": ["The conductivity would be 56% higher without four-phonon scattering, and 1% lower in the relaxation-time approximation.", "Our own correction for the longest sound waves, which phono3py's mesh samples poorly, gives 11% of the conductivity.", "Tunnelling isn't calculated again for the mean values without four-phonon scattering, with one isotope of each element and in grains, but is held at 0.11 W/(m K).", "By the fitted force constants, the lowest optical mode at Γ is 34 cm⁻¹, moving the atoms mostly perpendicular to c, with 50% of its kinetic energy on In (41% on In2) and 41% on Sb; and the lowest mode of the waves that double the cell, at Z, is 25 cm⁻¹, moving the atoms mostly perpendicular to c, with 44% of its kinetic energy on In (24% on In1 and 21% on In2), 32% on Sb and 20% on Te. Under 40 cm⁻¹ the fit can be off by tens of cm⁻¹, and can hide a weak instability.", "A separate calculation of its harmonic spectrum, by frozen waves, found no imaginary mode at its own wavevectors."]}, "run_times": {"this_property": ["Drawing of randomly displaced supercells: 1 s on 4 vCPUs (AMD EPYC).", "r²SCAN+rVV10 single point, 144 runs: from 17 s (24 atoms, 24 k-points) to 70 s (40 atoms, 48 k-points) on 16 vCPUs (AMD EPYC), summing to 69 min.", "phono3py and FourPhonon, phonon Boltzmann transport with three-phonon scattering and randomly sampled four-phonon processes, after a fit of force constants to given forces (8 atoms, 1,445 three-phonon q-points): 2.9 min on 16 vCPUs (Intel Xeon).", "Together these used 19 vCPU-hours."]}}